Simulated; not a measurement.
{"material": "GaN with Sr on 8.33% of the cation sites and Hf on 8.33% of the cation sites, stress-free", "wanted": "its permittivity, stiffness and piezoelectric constants", "series": ["GaN with 4 X on cation sites and 4 Hf on cation sites, in a cell of 48 formula units, stress-free: the element X changes", "GaN with 4 Sr on cation sites and 4 X on cation sites, in a cell of 48 formula units, stress-free: the element X changes", "GaN with n Sr on cation sites and n Hf on cation sites, in a cell of 48 formula units, stress-free: the number n changes"], "method": "Plane-wave PAW DFT in our DFT code, at 0 K, in a neutral periodic cell of 48 formula units, Ga40Sr4Hf4N48, with a smooth cutoff centred at 570 eV (510 in HSE06). Structures were searched with the learned potential PET-MAD, and relaxed on the forces of r²SCAN+rVV10. The cations are in one fixed quasi-random arrangement. The cell's a and c are relaxed, and it keeps its hexagonal shape. Values in r²SCAN, PBEsol, LDA and HSE06 are each relaxed again in that functional, on its own lattice. Gaps are between the last filled and the first empty level on four k-points that include Γ, after a search for lower electronic states. Optical permittivities and Born charges are by perturbation theory, on k-points that our DFT code refines. The ions' harmonic response, the stiffness and the Berry phases are by finite differences on a shifted 2×2×2 k-mesh, and in HSE06 on those four points.", "definitions": "Permittivities are relative and at fixed strain, stiffnesses are at fixed field, and piezoelectric constants are the proper ones. All are those of one domain, with no part from moving walls, hopping defects or a change of phase. Axis 3 is c, from a cation to the anion that it bonds along c, and the tensors are averaged about it. d33f = e33/C33 and e31f = e31 − e33·C13/C33 are a clamped film's, kt² = e33²/(e33² + ε₀·ε33·C33), and the sound speed is the longitudinal one at open circuit. The effective polar frequency is that at which one vibration with all the Born charges' strength would give the ions' part of the permittivity. The shifts are means along axis 3, for a field or a strain along it, and linearity is tested only there. Coordinations are Hoppe's effective ones.", "known_errors": ["Mean errors of r²SCAN+rVV10 against measurements at room temperature, with marks that were set beforehand: undoped wurtzites' stiffness, 5% on 15 values (mark 10%); undoped wurtzites' piezoelectric constants, 17% on 6 values (mark 20%); undoped wurtzites' static permittivity, 8% on 5 values (mark 15%); d33 in wurtzite alloys other than AlScN, 57% on 4 values (mark 30%), which misses; their gain in d33, 37% on 6 changes with doping (mark 50%); wurtzites' optical permittivity, 12% on 11 values (mark 10%) and 37% on 5 changes with doping (mark 50%), which misses.", "For GaN alone, the sizes were off by these amounts: static permittivity +0 to +1% (2 values); stiffness −2 to +5% (5 values); optical permittivity +1% (1 value).", "Most alloys' measured values are films' or resonators', and laboratories differ by up to about half, so that error may not all be the method's. Strained films, GaN's piezoelectric constants and hosts other than AlN, GaN and ZnO weren't checked against measurements.", "Against denser k-meshes, in three alloys, the semilocal permittivities, stiffnesses and e33 moved by 0.2% at most, and the shears' e by under 2%.", "In 8 polar cells VASP, along our DFT code's patterns of shifts, differed on average by 12.6% in the ions' part of ε33, 1.2% in e33 and 0.3% in C33.", "In 12 nitride alloys, the standard deviation between two or three quasi-random arrangements was 0 to 8% in e33, 1 to 12% in d33f and 0 to 5% in ε33."], "phases": {"wurtzite": {"static_permittivity_33": {"r²SCAN+rVV10": 12.52, "r²SCAN": 12.65, "PBEsol": 13.38, "LDA": 12.88, "HSE06": 12.23}, "static_permittivity_11": {"r²SCAN+rVV10": 10.71, "r²SCAN": 10.79, "PBEsol": 11.39, "LDA": 11.0, "HSE06": 10.34}, "optical_permittivity_33": {"r²SCAN+rVV10": 5.95, "r²SCAN": 5.94, "PBEsol": 6.54, "LDA": 6.37, "HSE06": 5.53}, "optical_permittivity_11": {"r²SCAN+rVV10": 5.77, "r²SCAN": 5.75, "PBEsol": 6.31, "LDA": 6.16, "HSE06": 5.37}, "e33_C_per_m2": {"r²SCAN+rVV10": 0.92, "r²SCAN": 0.85, "PBEsol": 0.91, "LDA": 0.97, "HSE06": 0.9}, "e31_C_per_m2": {"r²SCAN+rVV10": -0.43, "r²SCAN": -0.39, "PBEsol": -0.43, "LDA": -0.47, "HSE06": -0.4}, "e15_C_per_m2": {"r²SCAN+rVV10": -0.33, "r²SCAN": -0.3, "PBEsol": -0.32, "LDA": -0.35, "HSE06": -0.31}, "d33_pm_per_V": {"r²SCAN+rVV10": 4.6, "r²SCAN": 4.3, "PBEsol": 4.9, "LDA": 5.0, "HSE06": 4.5}, "d31_pm_per_V": {"r²SCAN+rVV10": -2.2, "r²SCAN": -2.0, "PBEsol": -2.3, "LDA": -2.4, "HSE06": -2.1}, "d15_pm_per_V": {"r²SCAN+rVV10": -4.3, "r²SCAN": -3.9, "PBEsol": -4.4, "LDA": -4.5, "HSE06": -3.8}, "d33f_pm_per_V": {"r²SCAN+rVV10": 3.09, "r²SCAN": 2.9, "PBEsol": 3.25, "LDA": 3.25, "HSE06": 3.03}, "e31f_C_per_m2": {"r²SCAN+rVV10": -0.76, "r²SCAN": -0.69, "PBEsol": -0.75, "LDA": -0.82, "HSE06": -0.71}, "thickness_coupling_kt2_percent": {"r²SCAN+rVV10": 2.5, "r²SCAN": 2.2, "PBEsol": 2.4, "LDA": 2.7, "HSE06": 2.5}, "C33_GPa": {"r²SCAN+rVV10": 297, "r²SCAN": 294, "PBEsol": 280, "LDA": 299, "HSE06": 296}, "C11_GPa": {"r²SCAN+rVV10": 288, "r²SCAN": 285, "PBEsol": 272, "LDA": 289, "HSE06": 291}, "C12_GPa": {"r²SCAN+rVV10": 131, "r²SCAN": 126, "PBEsol": 123, "LDA": 133, "HSE06": 127}, "C13_GPa": {"r²SCAN+rVV10": 105, "r²SCAN": 102, "PBEsol": 100, "LDA": 108, "HSE06": 103}, "C44_GPa": {"r²SCAN+rVV10": 77, "r²SCAN": 78, "PBEsol": 73, "LDA": 76, "HSE06": 80}, "sound_speed_along_c_km_per_s": {"r²SCAN+rVV10": 6.9, "r²SCAN": 6.87, "PBEsol": 6.7, "LDA": 6.84, "HSE06": 6.91}, "gap_eV": {"r²SCAN+rVV10": 1.75, "r²SCAN": 1.75, "PBEsol": 1.33, "LDA": 1.51, "HSE06": 2.62}, "lattice_constants_A": {"r²SCAN+rVV10": [3.277, 5.257], "r²SCAN": [3.285, 5.27], "PBEsol": [3.28, 5.262], "LDA": [3.25, 5.214], "HSE06": [3.285, 5.262]}, "what_explains_them_in_r²SCAN+rVV10": {"c_over_a": 1.604, "mean_u": 0.3811, "least_and_most_buckling_of_a_column_A": [0.29, 0.75], "volume_per_cation_site_A3": 24.44, "density_g_per_cm3": 6.407, "by_element": {"Ga": {"coordination": 3.9, "bond_A": 1.956, "bader_charge_e": 1.64, "born_charge_11_33_e": [2.68, 2.8], "shift_against_N_pm_per_MV_per_cm": 0.29, "shift_against_N_pm_per_percent_of_strain": 0.7}, "Sr": {"coordination": 4.0, "bond_A": 2.393, "bader_charge_e": 1.45, "born_charge_11_33_e": [2.3, 2.49], "shift_against_N_pm_per_MV_per_cm": 0.33, "shift_against_N_pm_per_percent_of_strain": 2.76}, "Hf": {"coordination": 4.1, "bond_A": 2.064, "bader_charge_e": 2.35, "born_charge_11_33_e": [3.59, 4.22], "shift_against_N_pm_per_MV_per_cm": 0.37, "shift_against_N_pm_per_percent_of_strain": 1.6}, "N": {"coordination": 3.7, "bond_A": 1.968, "bader_charge_e": -1.68, "born_charge_11_33_e": [-2.72, -2.89]}}, "largest_shear_stress_that_the_held_shape_leaves_GPa": 0.6, "effective_polar_frequency_11_33_per_cm": [508, 468], "ions'_part_of_the_permittivity_33": {"linear": 6.57, "between fields of ±1 MV/cm": 6.57}, "with_the_ions_clamped": {"e33_C_per_m2": -0.85, "C33_GPa": 399}, "ions'_part_of_e33_C_per_m2": {"linear": 1.77, "between strains of ±0.5%": 1.77}}}}, "changes": {"from": "GaN, stress-free", "the wurtzite phase's static permittivity along c": {"r²SCAN+rVV10": 1.98, "r²SCAN": 2.02, "PBEsol": 2.19, "LDA": 2.18, "HSE06": 1.95, "methods_agree_on_the_sign": "yes"}, "the wurtzite phase's e33, in C/m²": {"r²SCAN+rVV10": 0.13, "r²SCAN": 0.12, "PBEsol": 0.16, "LDA": 0.16, "HSE06": 0.13, "methods_agree_on_the_sign": "yes"}, "the wurtzite phase's d33 with its plane clamped, in pm/V": {"r²SCAN+rVV10": 1.13, "r²SCAN": 1.08, "PBEsol": 1.29, "LDA": 1.27, "HSE06": 1.11, "methods_agree_on_the_sign": "yes"}, "the wurtzite phase's thickness coupling kt², in %": {"r²SCAN+rVV10": 0.9, "r²SCAN": 0.8, "PBEsol": 0.9, "LDA": 1.0, "HSE06": 0.9, "methods_agree_on_the_sign": "yes"}, "the wurtzite phase's C33, in GPa": {"r²SCAN+rVV10": -107, "r²SCAN": -105, "PBEsol": -102, "LDA": -110, "HSE06": -105, "methods_agree_on_the_sign": "yes"}}, "r²SCAN+rVV10_structure_of_the_wurtzite_phase": {"cell_A": [[9.83, 0.0, 0.0], [0.0, 11.351, 0.0], [0.0, 0.0, 10.513]], "fractional_positions": {"Ga": "0.9997 0.9992 0.9995; 0.1630 0.2466 0.9948; 0.0000 0.1629 0.2485; 0.1581 0.4055 0.2513; 0.9973 0.9986 0.5019; 0.1592 0.2542 0.5004; 0.9960 0.1657 0.7479; 0.1628 0.4085 0.7459; 0.0070 0.5023 0.9946; 0.1560 0.7558 0.0077; 0.9992 0.6706 0.2570; 0.1581 0.9242 0.2519; 0.9944 0.5021 0.5079; 0.1562 0.7556 0.5011; 0.9984 0.6680 0.7479; 0.1574 0.9172 0.7554; 0.3287 0.9954 0.9981; 0.4994 0.2564 0.0045; 0.3305 0.1747 0.2426; 0.5056 0.4043 0.2522; 0.5046 0.2485 0.4930; 0.3304 0.1551 0.7541; 0.3264 0.4914 0.0208; 0.5006 0.7484 0.0045; 0.5059 0.9274 0.2577; 0.5082 0.7527 0.5029; 0.4966 0.9127 0.7500; 0.8314 0.2557 0.9896; 0.6696 0.1604 0.2560; 0.6727 0.9959 0.5057; 0.8357 0.2469 0.5018; 0.6662 0.1645 0.7385; 0.8391 0.4194 0.7516; 0.6656 0.5018 0.9986; 0.8430 0.7494 0.9953; 0.8367 0.9228 0.2579; 0.6790 0.5024 0.5066; 0.8381 0.7530 0.5065; 0.6768 0.6726 0.7480; 0.8426 0.9138 0.7483", "Sr": "0.3341 0.0179 0.4968; 0.5068 0.3979 0.7515; 0.3299 0.6641 0.7687; 0.6647 0.0085 0.9835", "Hf": "0.3271 0.6718 0.2296; 0.3286 0.4907 0.4755; 0.8398 0.4132 0.2459; 0.6727 0.6731 0.2503", "N": "0.9963 0.0036 0.1868; 0.1590 0.2481 0.1809; 0.9993 0.1648 0.4367; 0.1395 0.4140 0.4333; 0.9986 0.0052 0.6878; 0.1631 0.2430 0.6894; 0.9952 0.1665 0.9362; 0.1687 0.4141 0.9391; 0.0087 0.5064 0.1845; 0.1502 0.7602 0.1941; 0.9949 0.6625 0.4410; 0.1401 0.9081 0.4295; 0.0027 0.4991 0.6937; 0.1408 0.7631 0.6815; 0.0058 0.6633 0.9377; 0.1622 0.9165 0.9467; 0.3324 0.0034 0.1954; 0.5072 0.2436 0.1901; 0.3292 0.2207 0.4168; 0.5237 0.4162 0.4407; 0.3252 0.9911 0.7192; 0.4928 0.2042 0.6657; 0.3345 0.1680 0.9442; 0.4939 0.4251 0.9784; 0.3306 0.4859 0.2185; 0.5051 0.7626 0.1932; 0.3325 0.6746 0.4352; 0.5262 0.9058 0.4359; 0.3079 0.4807 0.6582; 0.5255 0.7572 0.6816; 0.3260 0.6608 0.0089; 0.4697 0.8949 0.9324; 0.6724 0.0001 0.2089; 0.8329 0.2429 0.1830; 0.6725 0.1645 0.4413; 0.8364 0.4139 0.4399; 0.6733 0.9961 0.6987; 0.8340 0.2538 0.6867; 0.6612 0.2119 0.9156; 0.8378 0.4242 0.9444; 0.6660 0.4996 0.1914; 0.8431 0.7564 0.1872; 0.6757 0.6649 0.4417; 0.8359 0.9152 0.4448; 0.6958 0.5146 0.6858; 0.8387 0.7514 0.6901; 0.6687 0.6677 0.9450; 0.8622 0.9018 0.9290"}}, "run_times": ["one phase's search with PET-MAD, and its r²SCAN+rVV10 relaxations in our DFT code, 2 runs (96 atoms): 106 to 159 s each on 8 vCPUs (Intel Xeon).", "r²SCAN+rVV10 relaxations and responses to fields and strains, for 1 phase, in our DFT code (96 atoms): 141 s on one H100.", "the phases relaxed again in r²SCAN, in our DFT code, with steps from PET-MAD (96 atoms): 59 s on 8 vCPUs (Intel Xeon).", "r²SCAN relaxations and responses to fields and strains, for 1 phase, in our DFT code (96 atoms): 9,819 s on 16 vCPUs (Intel Xeon).", "the phases relaxed again in PBEsol, in our DFT code, with steps from PET-MAD (96 atoms): 43 s on 8 vCPUs (AMD EPYC).", "PBEsol relaxations and responses to fields and strains, for 1 phase, in our DFT code (96 atoms): 3,133 s on 16 vCPUs (AMD EPYC).", "the phases relaxed again in LDA, in our DFT code, with steps from PET-MAD (96 atoms): 65 s on 8 vCPUs (Intel Xeon).", "LDA relaxations and responses to fields and strains, for 1 phase, in our DFT code (96 atoms): 5,958 s on 16 vCPUs (Intel Xeon).", "HSE06 relaxations and responses to fields and strains, for 1 phase, in our DFT code (96 atoms): 10,802 s on 16 vCPUs (Intel Xeon)."]}